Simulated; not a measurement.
{"formula": "CoRhZnSn", "space_group": "F-43m", "property": "magnetocrystalline anisotropy and orbital moments", "method": {"name": "r²SCAN with spin–orbit coupling, in the projected form, by second variation, summed by tetrahedra", "program": "dft", "known_error": "On 20 ferromagnetic metals in our tests, given their measured structures and orders, it had the measured easy direction for 16 and the anisotropy constant within a factor of two for 10, but another order can reverse its sign. r²SCAN has no unique form for spins that can tilt. On 60 random magnets with small cells, in the DFT code but with smearing, older PAW data and coarser k-meshes, the spin–orbit part in its multicollinear form, which we trust less, differed from the projected form's by a median of 21%, and had the other sign for 6. In the projected form, second variation came within 10% of self-consistent runs for 56 of the 58 of those that had both."}, "notes": ["The anisotropy is for 0 K, and includes the dipolar energy. We haven't tested the orbital moments against measurements.", "The remaining notes are on the crystal's structure and ground state.", "r²SCAN puts the magnetic metals Cr, Fe and Co too low in energy beside many of their compounds, so one that has been made can seem unstable, most of all where that element is among its competing phases.", "r²SCAN can give a metal moments that are too large, or that the real one lacks, and can choose the wrong order."], "values": {"anisotropy_constant_MJ_per_m3": -0.44, "anisotropy_energy_meV_per_magnetic_atom": -0.16, "easy_plane_at_right_angles_to": "c", "direction_is_clear_of_the_k_point_error": true, "orbital_moments_μB": {"spins along c": {"Co": 0.051, "Rh": 0.0}, "spins along a": {"Co": 0.062, "Rh": 0.005}}}, "structure": {"cell": {"a": 6.13}, "sites": [["Co", "4a", 0, 0, 0], ["Rh", "4b", 0.5, 0.5, 0.5], ["Zn", "4c", 0.25, 0.25, 0.25], ["Sn", "4d", 0.75, 0.75, 0.75]], "relaxed_in": "r²SCAN", "starting_structure": "a calculated one from the Open Quantum Materials Database"}, "ground_state": {"method": "r²SCAN", "program": "dft", "energy_above_hull_meV_per_atom": 93, "magnetic_order": "antiferromagnetic"}, "notes_on_the_results": {"notes": ["In the calculated order, spins are opposed in 2/3 of the Co–Co pairs at 4.33 Å and in none at 6.13 Å. The real crystal's pattern can be another.", "Spin–orbit coupling is added to the collinear state by second variation. In r²SCAN the spin moments within atomic spheres are Co ±1.40 μB.", "The spins lie in the plane at right angles to c. Along c they cost 0.157 meV per magnetic atom more, so K = −0.44 MJ/m³, to within about 0.04 from the k-points and how they are summed. The order has less symmetry than the crystal, and this is for the domain whose spins are reversed by the shortest step along [011] and kept by that along [110].", "In meV per magnetic atom, the energy along a less that along c is made of −0.146 from spin–orbit coupling in second variation with smearing, −0.007 from removing the smearing and −0.003 from the dipolar fields between the atoms (without a sample's shape). Half the change in each element's spin–orbit energy is Co −0.036, Rh −0.140, Zn +0.008, Sn +0.005. That splits what two elements cause together equally between them, and would add up to the first part if second order were exact.", "Orbital moments are means over a site's atoms, projected on orthogonalised (Löwdin) atomic orbitals, in second variation, and positive where parallel to the atom's spin.", "The dipolar part is summed over the spin density of the run without spin–orbit coupling. It leaves out each atom's field on itself, taking an atom to be all the points that lie nearest to it.", "In its projected form, r²SCAN sees the spin density only along the direction that is being tested, so a tilt of the spins away from that direction has no exchange field.", "The finest k-mesh has 3,456 points. The directions' energies are summed on it by tetrahedra, which have no smearing but converge more slowly with the k-mesh. The density, the spin and orbital moments and the elements' shares have a Gaussian smearing of 0.1 eV. The PAW data and the cutoff, of 561 eV, are the defaults of the DFT code."]}, "run_times": {"this_property": ["r²SCAN single point (8 atoms, 432 k-points, spin-polarised): 27 s on 4 vCPUs (Intel Xeon).", "NumPy and SciPy, dipolar sum over the spin density: 3 s on 4 vCPUs (Intel Xeon).", "r²SCAN single point with force-theorem magnetic anisotropy, continued from the converged state (8 atoms, 432 k-points, 3,456-point k-mesh for the non-self-consistent bands, spin-polarised): 4.7 min on 4 vCPUs (Intel Xeon).", "Together these used 21 vCPU-minutes."]}}